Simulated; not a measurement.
{"formula": "Cs2InTiI6", "space_group": "C2/m", "property": "refractive index and optical absorption", "method": {"name": "r²SCAN+U+rVV10 by independent particles, moved to HSE06's gap, without excitons, local fields, phonons or spin–orbit coupling", "program": "dft", "known_error": "We have no test on magnets, and in our tests on 54 other crystals with direct gaps over 1.2 eV, it missed the refractive index measured below the gap by 3% on average."}, "notes": ["In a magnet one shift for all transitions is crude, and those within an ion's own shell, which colour many such crystals, are missing. If p, d or f levels of I form a band edge, spin–orbit coupling mixes them, which can brighten a weak or forbidden transition, though not one that parity forbids, and can shrink the spread between polarisations.", "HSE06 can hold up moments and open a false gap in a compound that is really a metal, as many with one d electron or a mixed valence are.", "The onsets share the error of HSE06's gap. In our tests on 44 magnetic insulators of 3d metals, HSE06 missed the measured gap, mostly an edge of absorption, by 0.7 eV on average, and was usually too wide.", "The remaining notes are on the crystal's structure and ground state.", "The crystal's structure is within 0.1 Å of space group I4/m.", "In our tests on five chlorides and bromides, the gap in r²SCAN with a U was up to 1.5 eV too narrow.", "r²SCAN+U+rVV10 can choose the wrong magnetic order, or give one to a crystal that really has none.", "A U can give moments to a compound with one d electron that really has none, as it does the metal SrVO₃, and VO₂, whose ions really pair.", "With a U, an order of the d orbitals can distort a crystal far more than it really does."], "values": {"refractive_index_at_long_wavelengths": 2.24, "electronic_permittivity": 5.01, "refractive_index_at_589_nm": 2.18, "refractive_index_at_589_nm_by_polarisation": {"at 6° from a": 2.03, "nearly perpendicular to the ac plane": 2.11, "perpendicular to the ab plane": 2.44}, "birefringence_at_long_wavelengths": 0.085, "birefringence_at_589_nm": 0.407, "abbe_number": null, "onset_of_direct_absorption_at_1_per_μm_eV": 1.77, "onset_above_band_gap_eV": 0.05, "onset_of_direct_absorption_at_10_per_μm_eV": 1.92, "direct_absorption_at_589_nm_per_μm": 9.1, "efficiency_of_an_ideal_solar_cell_0.5_μm_thick_by_direct_absorption_percent": 26.5}, "structure": {"cell": {"a": 11.883, "b": 12.339, "c": 8.4, "beta": 134.82}, "sites": [["Cs", "4g", 0, 0.2501, 0], ["In", "2c", 0, 0, 0.5], ["Ti", "2d", 0, 0.5, 0.5], ["I", "4h", 0, 0.2671, 0.5], ["I", "4i", 0.219, 0, 0.4014], ["I", "4i", 0.3162, 0, 0.0356]], "relaxed_in": "r²SCAN+U+rVV10 (U = 1.4 eV on Ti)", "starting_structure": "a calculated one from the Open Quantum Materials Database"}, "ground_state": {"method": "r²SCAN+U+rVV10", "program": "dft", "energy_above_hull_meV_per_atom": 38, "magnetic_order": "antiferromagnetic"}, "notes_on_the_results": {"notes": ["Every transition is moved up by 0.63 eV, which makes the least direct gap 1.75 eV, as in HSE06. The band gap in HSE06 is 1.73 eV, and without phonons nothing is absorbed between the two.", "The transition across r²SCAN+U+rVV10's least direct gap is weak: its Kane energy 2|p|²/m is 0.58 eV, as a mean over polarisations. The first transition at that point whose mean Kane energy is 1 eV or more lies 0.62 eV higher.", "Some polarisation reaches 1 per μm at 1.75 eV, and at 1.88 eV all of them do, a spread of 0.13 eV. The first polarisation lies at 34° from a and the last at 61° from c, 83° apart.", "Up to 9 eV, the mean ε₂, smoothed by 0.1 eV, has 6 peaks, of which the lowest in energy and the most prominent are 2.5 at 2.0 eV, 3.3 at 2.7 eV, 3.8 at 3.3 eV and 5.4 at 7.4 eV.", "Light of 589 nm lies above the direct gap, so the index there is the real part of a complex one, which we haven't tested and which can change fast with the wavelength. The mean index doesn't rise from 656 nm to 486, where it is 2.84 and 2.79, so it has no Abbe number.", "Sunlight (AM1.5G) offers 21.7 mA/cm² above the band gap of 1.73 eV, of which a film 500 nm thick on a mirror, with no reflection at its front, absorbs 20.2. With only the radiative loss of a perfect absorber with that gap, a film's efficiency would be 26.5%.", "The remaining notes are on the crystal's structure and ground state.", "The crystal's relaxation began in space group Fm-3m with 10 atoms in the primitive cell, and didn't keep that symmetry."]}, "run_times": {"this_property": ["HSE06 single point with band energies (20 atoms, 8 k-points, bands at 5 k-points, spin-polarised): 1.8 min on 32 vCPUs (Intel Xeon).", "r²SCAN+U+rVV10 single point with independent-particle optics (20 atoms, 60 k-points, 30-point k-mesh for the optics, 298 bands, k·p interpolation between the k-points, spin-polarised): 5.6 min on 16 vCPUs (Intel Xeon).", "r²SCAN+U+rVV10 single point with independent-particle optics (20 atoms, 60 k-points, 1 k-point for the optics, 47 empty bands, spin-polarised): 5.1 min on 16 vCPUs (Intel Xeon).", "Together these used 3.8 vCPU-hours."]}}